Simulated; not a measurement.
{"formula": "CaIrSi3", "space_group": "I4mm", "property": "surface energy and work function", "of": {"face": "(1 0 1)", "terminations": ["Ca, with Si at 0.93 Å beneath it as cut", "Si, with Si at 0.58 Å and Ir at 1.50 Å beneath it as cut"]}, "method": {"name": "r²SCAN on a slab", "program": "dft", "known_error": "In our r²SCAN tests, work functions were 0.2 eV too low on average and up to 0.7 (37 faces of 16 crystals), and five elements' mean surface energies within 21% of measurement; compounds' are untested."}, "notes": ["The surface stress is rough: in our test on one face of a metal, it went from 0.8 to 1.9 N/m with the mesh and the thickness.", "The cut breaks 26.7 Ca–Si (3.09 to 3.31 Å), 8.9 Ca–Ir (3.30 Å), 4.5 Ir–Si (2.37 Å) and 4.5 Si–Si (2.57 Å) bonds per nm², for the two new faces together.", "The slab's two sides differ, so its energy and stress are their means, and any pair of numbers is in the order of the terminations.", "The slab is bare and stoichiometric. A learned potential (PET-OMat) chose its cut and starting positions, from which r²SCAN relaxed it, with its middle held. A reconstruction may have been missed, and no other thickness was tried.", "The values leave out spin–orbit coupling."], "values": {"mean_surface_energy_J_per_m2": 1.21, "work_function_eV": [2.47, 4.74], "mean_tensile_surface_stress_averaged_over_directions_N_per_m": 1.2, "outer_atoms_move_out_from_slab_middle_A": [{"Ca": -0.26}, {"Si": -0.11}]}, "structure": {"cell": {"a": 4.184, "c": 9.884}, "sites": [["Ca", "2a", 0, 0, 0], ["Ir", "2a", 0, 0, 0.3523], ["Si", "2a", 0, 0, 0.5901], ["Si", "4b", 0, 0.5, 0.2405]], "relaxed_in": "r²SCAN", "starting_structure": "a calculated one from the Materials Project", "slab": {"atoms": 20, "thickness_A": 15.4, "surface_cell": {"a": 4.18, "b": 5.76, "gamma": 111.3}}}, "ground_state": {"method": "r²SCAN", "program": "dft", "energy_above_hull_meV_per_atom": 0, "magnetic_order": "none"}, "notes_on_the_results": {"notes": ["Another cut of this face gives 1.25 J/m², as the mean of its two sides."]}, "run_times": {"this_property": ["The learned potential PET-OMat, first guess at the structure, which DFT may not use (5 atoms): 8 s on 4 vCPUs (AMD EPYC).", "The learned potential PET-OMat, screening and relaxations of candidate slabs, 3 runs (at most 112 atoms): from 39 s (1 face) to 2.5 min (12 faces) on 16 vCPUs (AMD EPYC), summing to 4.1 min.", "r²SCAN relaxation in a fixed cell, 5 runs (cell with vacuum): from 8 s (15 atoms, 81 k-points, 4 steps) to 1.9 min (40 atoms, 35 k-points, 4 steps) on 16 vCPUs (AMD EPYC), summing to 4.3 min.", "r²SCAN single point, 7 runs: from 25 s (5 atoms, 2,418 k-points) to 2.5 min (40 atoms, 70 k-points, cell with vacuum) on 16 vCPUs, summing to 6.5 min.", "r²SCAN single point, 3 runs: from 25 s (15 atoms, 169 k-points, cell with vacuum) to 55 s (5 atoms, 2,873 k-points) on 4 vCPUs (AMD EPYC), summing to 2.0 min.", "Together these used 4.1 vCPU-hours.", "These runs were for 5 cuts of its faces together."]}}